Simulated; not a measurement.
{"formula": "Y7Ru2Te2", "space_group": "Imm2", "property": "surface energy and work function", "of": {"face": "(0 0 1)", "terminations": ["Te, with Y2Te at 0.88 Å beneath it as cut", "2 Y, with Y at 1.13 Å beneath it as cut"]}, "method": {"name": "r²SCAN on a slab", "program": "dft", "known_error": "In our r²SCAN tests on four faces of Fe and Ni, work functions were 0.25 to 1.0 eV too low, and Fe's mean surface energy matched measurement; other magnets' are untested."}, "notes": ["The slab was started in the crystal's magnetic order, and no other was tried at the face.", "The surface stress is rough: in our test on one face of a metal, it went from 0.8 to 1.9 N/m with the mesh and the thickness.", "The moments are sizes, for each element's outermost atoms, however deep those lie. Each is within a sphere whose radius is about 0.4 of its atom's shortest bond, so a change in that bond at the face changes the value by that alone.", "The slab's two sides differ, so its energy and stress are their means, and any pair of numbers is in the order of the terminations.", "The slab is bare and stoichiometric. A learned potential (PET-OMat) chose its cut and starting positions, from which r²SCAN relaxed it, with its middle held. A reconstruction may have been missed, and no other thickness was tried.", "The values leave out spin–orbit coupling.", "The remaining notes are on the crystal's structure and ground state.", "r²SCAN can give a metal moments that are too large, or that the real one lacks, and can choose the wrong order."], "values": {"mean_surface_energy_J_per_m2": 0.88, "work_function_eV": [3.69, 2.91], "mean_tensile_surface_stress_averaged_over_directions_N_per_m": 1.8, "outer_atoms_move_out_from_slab_middle_A": [{"Te": 0.0}, {"Y": -0.02}], "moment_within_spheres_of_topmost_atoms_μB": [{"Y": 0.12}, {"Y": 0.01}], "their_moment_within_spheres_in_the_crystal_μB": [{"Y": 0.02}, {"Y": 0.04}]}, "structure": {"cell": {"a": 3.98, "b": 15.972, "c": 9.331}, "sites": [["Y", "2a", 0, 0, 0], ["Y", "4d", 0, 0.1334, 0.4117], ["Y", "4d", 0, 0.3155, 0.621], ["Y", "4d", 0, 0.3493, 0.2565], ["Ru", "4d", 0, 0.2407, 0.9274], ["Te", "2a", 0, 0, 0.6627], ["Te", "2b", 0, 0.5, 0.7593]], "relaxed_in": "r²SCAN", "starting_structure": "a calculated one from the Open Quantum Materials Database", "slab": {"atoms": 33, "thickness_A": 14.0, "surface_cell": {"a": 3.98, "b": 15.97, "gamma": 90.0}}}, "ground_state": {"method": "r²SCAN", "program": "dft", "energy_above_hull_meV_per_atom": 2, "magnetic_order": "ferromagnetic"}, "notes_on_the_results": {"notes": ["The cut breaks 18.9 Y–Y (3.46 to 3.79 Å), 9.4 Y–Te (3.13 to 3.22 Å) and 6.3 Y–Ru (3.10 to 3.53 Å) bonds per nm², for the two new faces together.", "Another cut of this face gives 0.88 J/m², as the mean of its two sides."]}, "run_times": {"this_property": ["The learned potential PET-OMat, first guess at the structure, which DFT may not use (11 atoms): 7 s on 4 vCPUs (AMD EPYC).", "The learned potential PET-OMat, screening and relaxations of candidate slabs, 3 runs (at most 96 atoms): from 78 s (1 face) to 3.6 min (14 faces) on 16 vCPUs (AMD EPYC), summing to 6.9 min.", "r²SCAN relaxation in a fixed cell, 5 runs (spin-polarised, cell with vacuum): from 3.0 min to 6.4 min (both of those: 22 atoms, 40 k-points, 5 steps) on 16 vCPUs, summing to 23 min.", "r²SCAN relaxation in a fixed cell (22 atoms, 40 k-points, spin-polarised, cell with vacuum, 7 steps): 20 s on one H100 GPU.", "r²SCAN single point, 9 runs (spin-polarised): from 2.1 min (11 atoms, 784 k-points) to 7.3 min (22 atoms, 378 k-points) on 16 vCPUs, summing to 42 min.", "Together these used 19 vCPU-hours and 20 s of an H100.", "These runs were for 5 cuts of its faces together."]}}